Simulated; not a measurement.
{"formula": "In3AsS3", "space_group": "Cm", "property": "surface energy and band edges", "of": {"face": "(2 0 -1)", "terminations": ["S, with In at 0.60 Å beneath it as cut", "In, with As at 0.13 Å beneath it as cut"]}, "method": {"name": "r²SCAN+rVV10 on a slab, with HSE06 for the band edges that are marked so", "program": "dft", "known_error": "We haven't tested such a face's values against measurement."}, "notes": ["The surface stress is rough: in our test on one face of a metal, it went from 0.8 to 1.9 N/m with the mesh and the thickness.", "The cut breaks 2.8 In–As (2.62 Å) and 2.8 In–S (2.53 Å) bonds per nm², for the two new faces together.", "The slab's two sides differ, so its energy and stress are their means, and any pair of numbers is in the order of the terminations.", "The slab is bare and stoichiometric. A learned potential (PET-OMat) chose its cut and starting positions, from which r²SCAN+rVV10 relaxed it, with its middle held. A reconstruction may have been missed."], "caution": "Some of these results are doubtful; see the notes after them.", "values": {"mean_surface_energy_J_per_m2": 0.61, "ionisation_energy_eV": null, "electron_affinity_eV": null, "mean_tensile_surface_stress_averaged_over_directions_N_per_m": 0.5, "outer_atoms_move_out_from_slab_middle_A": [{"S": -0.01}, {"In": -0.39}]}, "structure": {"cell": {"a": 13.635, "b": 4.058, "c": 7.06, "beta": 101.59}, "sites": [["In", "2a", 0, 0, 0], ["In", "2a", 0.2192, 0, 0.7627], ["In", "2a", 0.4801, 0, 0.4857], ["As", "2a", 0.4142, 0, 0.8036], ["S", "2a", 0.1797, 0, 0.0798], ["S", "2a", 0.6669, 0, 0.5459], ["S", "2a", 0.917, 0, 0.2902]], "relaxed_in": "r²SCAN+rVV10", "starting_structure": "a calculated one, made by putting other elements into a structure from the Materials Project or the Crystallography Open Database and relaxing it with the learned potential PET-OMat", "slab": {"atoms": 28, "thickness_A": 21.5, "surface_cell": {"a": 4.06, "b": 9.01, "gamma": 77.0}}}, "ground_state": {"method": "r²SCAN+rVV10", "program": "dft", "energy_above_hull_meV_per_atom": 73, "magnetic_order": "none"}, "notes_on_the_results": {"notes": ["Once relaxed, the slab seems to have an electric field inside, which tilts its levels from one face to the other. So its levels are unreliable, and aren't given as values.", "The slab has next to no gap, because its faces have states of their own or charge passes between them. Moments or a larger reconstruction could open a gap and lower the energy.", "The remaining notes are on the crystal's structure and ground state.", "At its size, the gap in r²SCAN+rVV10 is typically 20 to 40% too narrow, by our tests, and can be under half the real one."]}, "run_times": {"this_property": ["The learned potential PET-OMat, first guess at the structure, which DFT may not use (7 atoms): 16 s on 4 vCPUs (Intel Xeon).", "The learned potential PET-OMat, screening and relaxations of candidate slabs, 3 runs (at most 128 atoms): from 50 s (1 face) to 6.5 min (15 faces) on 16 vCPUs (AMD EPYC), summing to 8.4 min.", "r²SCAN+rVV10 relaxation in a fixed cell, 2 runs (cell with vacuum): 5 s (42 atoms, 8 k-points, 6 steps) and 6 s (28 atoms, 12 k-points, 7 steps) on one H100 GPU.", "r²SCAN+rVV10 relaxation in a fixed cell, 3 runs (cell with vacuum): from 33 s (28 atoms, 36 k-points, 2 steps) to 76 s (63 atoms, 8 k-points, 9 steps) on 16 vCPUs (AMD EPYC), summing to 2.4 min.", "r²SCAN+rVV10 relaxation in a fixed cell (21 atoms, 18 k-points, cell with vacuum, 6 steps): 63 s on 4 vCPUs (AMD EPYC 9R45).", "r²SCAN+rVV10 single point, 6 runs: from 31 s (7 atoms, 204 k-points) to 3.4 min (42 atoms, 12 k-points, cell with vacuum) on 4 vCPUs, summing to 9.7 min.", "r²SCAN+rVV10 single point, 13 runs: from 8 s (14 atoms, 98 k-points) to 6.9 min (56 atoms, 56 k-points, cell with vacuum) on 16 vCPUs, summing to 20 min.", "r²SCAN+rVV10 single point with band energies, 2 runs (cell with vacuum): 2.3 min (28 atoms, 84 k-points, bands at 24 k-points) and 3.8 min (63 atoms, 12 k-points, bands at 17 k-points) on 16 vCPUs (Intel Xeon).", "r²SCAN+rVV10 single point with band energies, 2 runs (7 atoms, bands at 1 k-point): 12 s (80 k-points) and 14 s (96 k-points) on 4 vCPUs (Intel Xeon).", "HSE06 single point with band energies (7 atoms, 80 k-points, bands at 1 k-point): 10 s on 16 vCPUs (AMD EPYC).", "HSE06 single point (21 atoms, 15 k-points, cell with vacuum): 62 s on 16 vCPUs (AMD EPYC).", "Together these used 11 vCPU-hours and 11 s of an H100.", "These runs were for 4 cuts of its faces together."]}}